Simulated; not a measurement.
{"formula": "C6H7BrClN", "space_group": "P-1", "property": "refractive index and optical absorption", "method": {"name": "r²SCAN+rVV10 by independent particles, moved to HSE06's gap, without excitons, local fields, phonons or spin–orbit coupling", "program": "dft", "known_error": "In our tests on three crystals of molecules or rare-gas atoms the refractive index was 6 to 9% too high, partly because their relaxed cells are denser than the measured ones."}, "notes": ["Local fields, which are strong in a molecule or a molecular ion, would lower the index most along its bonds, and can halve the birefringence.", "The onsets rest on HSE06's gap, which is too narrow in such crystals, and leave out excitons, which lower a real edge and so take back much of that error, or reverse it. In our two tests, that gap lay 0.3 and 0.4 eV above the measured edge of absorption.", "Coordinates of k are in the reciprocal axes of the conventional cell.", "The remaining notes are on the crystal's structure and ground state.", "In a crystal of molecules, the gap in r²SCAN+rVV10 was typically 35 to 45% narrower than by G₀W₀ in our tests."], "values": {"refractive_index_at_long_wavelengths": 1.79, "electronic_permittivity": 3.22, "refractive_index_at_589_nm": 1.84, "refractive_index_at_589_nm_by_polarisation": {"at 38° from a": 1.61, "at 20° from b": 1.89, "at 15° from c": 1.98}, "birefringence_at_long_wavelengths": 0.334, "birefringence_at_589_nm": 0.373, "abbe_number": 26, "onset_of_direct_absorption_at_1_per_μm_eV": 4.93, "onset_above_band_gap_eV": 0.18, "onset_of_direct_absorption_at_10_per_μm_eV": 4.99, "direct_absorption_at_589_nm_per_μm": 0, "efficiency_of_an_ideal_solar_cell_0.5_μm_thick_by_direct_absorption_percent": 0.0}, "structure": {"cell": {"a": 4.353, "b": 6.266, "c": 13.672, "alpha": 91.09, "beta": 94.19, "gamma": 102.94}, "sites": [["C", "2i", 0.0115, 0.2701, 0.2999], ["C", "2i", 0.0199, 0.5688, 0.7656], ["C", "2i", 0.0837, 0.4182, 0.1413], ["C", "2i", 0.1477, 0.0982, 0.2756], ["C", "2i", 0.2147, 0.2442, 0.116], ["C", "2i", 0.2512, 0.0849, 0.1824], ["H", "2i", 0.0577, 0.5404, 0.0884], ["H", "2i", 0.0775, 0.296, 0.453], ["H", "2i", 0.1268, 0.4359, 0.7445], ["H", "2i", 0.1705, 0.974, 0.3282], ["H", "2i", 0.2196, 0.5958, 0.5951], ["H", "2i", 0.2576, 0.8701, 0.5897], ["H", "2i", 0.3581, 0.952, 0.162], ["N", "2i", 0.1051, 0.7224, 0.6032], ["Br", "2i", 0.415, 0.2603, 0.5819], ["Cl", "2i", 0.3296, 0.2235, -0.0018]], "relaxed_in": "r²SCAN+rVV10", "starting_structure": "a measured one from the Crystallography Open Database"}, "ground_state": {"method": "r²SCAN+rVV10", "program": "dft", "energy_above_hull_meV_per_atom": 166, "magnetic_order": "none"}, "notes_on_the_results": {"notes": ["Every transition is moved up by 0.80 eV, which makes the least direct gap 4.91 eV, as in HSE06. The band gap in HSE06 is 4.75 eV, and without phonons nothing is absorbed between the two.", "The transition across r²SCAN+rVV10's least direct gap, at a point near k = (0.02, 0.36, 0.31), is weak: its Kane energy 2|p|²/m is 0.01 eV, as a mean over polarisations. The first transition at that point whose mean Kane energy is 1 eV or more lies 0.52 eV higher. But absorption is strong just above that gap, so the transition across the least direct gap doesn't describe the edge.", "The polarisations' onsets lie close together: their spread, from where one reaches 1 per μm to where all do, is 0.06 eV.", "Up to 12 eV, the mean ε₂, smoothed by 0.1 eV, has peaks of 4.7 at 6.3 eV, 3.0 at 10.1 eV, 3.2 at 10.7 eV and 3.0 at 11.6 eV.", "The remaining notes are on the crystal's structure and ground state.", "Its volume ends 8% smaller than in the measured structure from which it began. The calculation leaves out thermal and zero-point expansion."]}, "run_times": {"this_property": ["HSE06 single point with band energies (32 atoms, 18 k-points, bands at 12 k-points): 22 s on 16 vCPUs (AMD EPYC).", "r²SCAN+rVV10 single point with independent-particle optics (32 atoms, 48 k-points, 24-point k-mesh for the optics, 134 bands, k·p interpolation between the k-points): 25 s on 16 vCPUs (AMD EPYC).", "r²SCAN+rVV10 single point with independent-particle optics (32 atoms, 48 k-points, 1 k-point for the optics, 51 empty bands): 16 s on 16 vCPUs (Intel Xeon).", "Together these used 17 vCPU-minutes."]}}